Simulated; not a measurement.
{"formula": "Rh4AgGa5", "space_group": "P4/mmm", "property": "orbital make-up of the electronic states", "method": {"name": "r²SCAN, with Löwdin's projections of the states", "program": "our DFT code", "known_error": "In our tests on 61 crystals, our DFT code and VASP agreed within 0.05 eV on a centre and 1 point on a share nine times in ten, but another choice of orbitals often changes a share by 10 to 60% of itself, and typically moves a centre by 0.1 eV, or by 0.3 for an early metal's d and 0.7 for a metal's p."}, "notes": ["Our DFT code projects the states on free atoms' orbitals, made orthogonal by Löwdin's method, and our own script averages over energy, so counts and shares are approximate.", "A shell's centre is the mean energy of the middle 80% of its filled states, over all its element's atoms, and its marks are the means around their 10% and 90% points. Its count includes its share of the bonds, so a formally empty shell has one too.", "Energies are from the Fermi level, and states are counted down to −12 eV, or −17 for Ga 4s and Ga 4p. A shell may have gaps between its marks, so its centre is a mean and needn't be a level. Weight in a distant band can pull a mark far out, and the centre too.", "Densities of states are of both spins, and are converged to about 5%, except beside narrow peaks and in dips. Those at the Fermi level are averaged over about 0.1 eV, so beside a steep edge they take in its tail.", "The rest of the states lies in shells that aren't named, such as most elements' outer s, or in no orbital, as between the atoms. Most metals' empty p shells aren't projected on, so their neighbours' counts and shares take in part of that weight."], "values": {"filled_shells": {"Rh 4d": {"electrons_per_atom": 8.4, "centre_eV": -3.18, "lower_mark_eV": -5.7, "upper_mark_eV": -1.5}, "Ag 4d": {"electrons_per_atom": 9.7, "centre_eV": -5.72, "lower_mark_eV": -6.9, "upper_mark_eV": -4.4}, "Ga 4s": {"electrons_per_atom": 1.0, "centre_eV": -7.93, "lower_mark_eV": -10.3, "upper_mark_eV": -3.0}, "Ga 4p": {"electrons_per_atom": 2.1, "centre_eV": -4.76, "lower_mark_eV": -8.8, "upper_mark_eV": -1.5}}, "states_at_the_fermi_level_per_eV_per_atom": 0.33, "mean_states_per_eV_per_atom_in_ranges_from_the_fermi_level": {"−1.5 to 0 eV": 0.3, "−0.3 to 0 eV": 0.3, "0 to 0.3 eV": 0.44, "0 to 1.5 eV": 0.43}, "shares_at_the_fermi_level_percent": {"Rh 4d": 54, "Ga 4p": 25, "Ga 4s": 13, "Ag 4d": 2, "the rest": 6}, "states_at_the_fermi_level_per_eV_per_atom_of_its_element": {"Rh 4d": 0.45, "Ag 4d": 0.051, "Ga 4s": 0.085, "Ga 4p": 0.17}}, "structure": {"cell": {"a": 2.997, "c": 15.825}, "sites": [["Rh", "2g", 0, 0, 0.213], ["Rh", "2g", 0, 0, 0.405], ["Ag", "1a", 0, 0, 0], ["Ga", "1d", 0.5, 0.5, 0.5], ["Ga", "2h", 0.5, 0.5, 0.1181], ["Ga", "2h", 0.5, 0.5, 0.3087]], "relaxed_in": "r²SCAN", "starting_structure": "a calculated one from the Alexandria database"}, "ground_state": {"method": "r²SCAN", "program": "our DFT code", "energy_above_hull_meV_per_atom": 76, "magnetic_order": "none"}, "notes_on_the_results": {"notes": ["Within 1.5 eV of the Fermi level the density of states, per eV and atom and averaged over about 0.1 eV, is highest (0.62) at +0.35 eV. Within 1.5 eV of the Fermi level it is lowest (0.20) at −0.55 eV."]}, "run_times": {"this_property": ["Our DFT code, r²SCAN single point with density of states (10 atoms, 432 k-points, 2,420-point k-mesh for the density of states): 21 s on 16 vCPUs (Intel Xeon)."]}}